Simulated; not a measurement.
{"formula": "Pd7Bi3", "space_group": "C2/m", "property": "relaxed structure and formation energy", "method": {"name": "r²SCAN", "program": "dft", "known_error": "On compounds other than oxides and halides in our tests, it missed measured formation enthalpies by 0.06 eV per atom and volumes by 1.6% on average. Its competing phases and elements may have used any of our builds. Put on one zero, their energies agreed within 0.13 meV per atom in nine of ten, but about one magnetic run in fifty ended in another state."}, "notes": ["A learned potential took the relaxation's first steps, and DFT finished it. No distortion of lower symmetry was looked for, except any that an order of spins or orbitals brings, so the crystal may be unstable against one.", "The hull is built from a list of measured and predicted phases of these elements, in the same method. Most of those were relaxed by a learned potential and then loosely by DFT, which in a few left the potential's cell as it was.", "In our tests the cohesive energies of 22 transition metals missed by 0.4 eV per atom on average, and a compound carries its elements' errors in proportion.", "Without spin–orbit coupling, which lowers free atoms of Tl, Pb, Bi and Po, the cohesive energy is too high.", "The states at the Fermi level are averaged over about 0.1 eV.", "A label such as Pd1 counts that element's sites, in the structure's order.", "The formation energy is relative to fcc Pd (ferromagnetic in r²SCAN, unlike the real metal; the moments lower that metal by about 10 meV per Pd atom) and rhombohedral Bi."], "caution": "Some of these results are doubtful; see the notes after them.", "values": {"formation_energy_eV_per_atom": -0.201, "energy_above_hull_meV_per_atom": 58, "cohesive_energy_eV_per_atom": 3.76, "band_gap_eV": 0.0, "states_at_fermi_level_per_eV_per_atom": 0.48, "unenhanced_sommerfeld_coefficient_mJ_per_K2_per_mol_of_atoms": 1.12, "density_g_per_cm3": 12.58, "volume_Å3_per_atom": 18.1, "magnetic_order": "none", "formation_energy_with_spin_orbit_eV_per_atom": -0.14, "band_gap_with_spin_orbit_eV": 0.0, "states_at_fermi_level_with_spin_orbit_per_eV_per_atom": 0.51, "dimensions_of_bonding": 3, "is_polar": false, "nearest_neighbours_Å": {"Pd–Bi": 2.79, "Pd–Pd": 2.88}, "neighbours": {"Pd1": "4 Bi (2 at 2.82 and 2 at 2.94 Å) and 8 Pd (4 at 2.91 and 4 at 2.97 Å) [cuboctahedron]", "Pd2": "5 Bi (3 at 2.79, 1 at 2.90 and 1 at 3.08 Å) and 7 Pd at 2.93 to 3.23 Å [cuboctahedron]", "Pd3": "7 Pd at 2.88 to 2.98 Å and 5 Bi (2 at 2.91, 2 at 2.97 and 1 at 3.10 Å) [cuboctahedron]", "Pd4": "8 Pd at 2.88 to 3.09 Å and 4 Bi (2 at 2.91 and 2 at 2.93 Å) [cuboctahedron]", "Bi1": "12 Pd at 2.90 to 2.97 Å [cuboctahedron]", "Bi2": "10 Pd at 2.79 to 3.10 Å"}, "shortest_distances_of_other_pairs_Å": {"Bi–Bi": 3.49}, "lowest_mixture_of_other_formulas": [{"formula": "Pd5Bi2", "space_group": "C2/m", "share_of_atoms": 0.933, "formation_energy_eV_per_atom": -0.256, "structure_is_from": "the Materials Project"}, {"formula": "PdBi", "space_group": "P6_3/mmc", "share_of_atoms": 0.067, "formation_energy_eV_per_atom": -0.298, "structure_is_from": "the Materials Project"}], "energy_above_that_mixture_meV_per_atom": 58}, "structure": {"cell": {"a": 15.257, "b": 4.211, "c": 5.87, "beta": 106.26}, "sites": [["Pd", "2a", 0, 0, 0], ["Pd", "4i", 0.1977, 0, 0.6252], ["Pd", "4i", 0.3983, 0, 0.1755], ["Pd", "4i", 0.4051, 0, 0.6835], ["Bi", "2c", 0, 0, 0.5], ["Bi", "4i", 0.1923, 0, 0.1467]], "relaxed_in": "r²SCAN", "before_relaxation": {"source": "a calculated one from the Alexandria database", "space_group": "C2/m", "cell": {"a": 15.386, "b": 4.285, "c": 5.9, "beta": 106.92}, "sites": [["Pd", "2a", 0, 0, 0], ["Pd", "4i", 0.1965, 0, 0.6294], ["Pd", "4i", 0.3989, 0, 0.1708], ["Pd", "4i", 0.4037, 0, 0.6801], ["Bi", "2c", 0, 0, 0.5], ["Bi", "4i", 0.1936, 0, 0.1489]]}}, "notes_on_the_results": {"notes": ["The values with spin–orbit coupling rest on a further run, with no atom moved. All the others leave it out. In our tests on four compounds of Pb, formation energies lay 0.12 eV per atom below measured enthalpies on average without the coupling, and 0.03 below with it. The coupling's change in the states at the Fermi level is only rough, above all near a band's edge, since its tetrahedra aren't corrected for the bands' curvature.", "Learned potentials relaxed some other structures of this formula and put them higher, and DFT didn't calculate them, so one may still be lower.", "No lower state came from starting with parallel spins."]}, "run_times": {"relaxation_and_ground_state": ["The learned potential PET-MAD, first guess at the structure, which DFT may not use (10 atoms): 20 s on 4 vCPUs (AMD EPYC).", "r²SCAN single point, 2 runs (10 atoms): 23 s (64 k-points, spin-polarised) and 25 s (200 k-points, light settings) on 4 vCPUs (Intel Xeon).", "r²SCAN single point, 3 runs (10 atoms): from 5 s (200 k-points, spin-polarised, light settings) to 8 s (540 k-points) on 16 vCPUs (AMD EPYC), summing to 20 s.", "r²SCAN relaxation, 2 runs (10 atoms): 25 s (225 k-points, 8 steps) and 49 s (540 k-points, 5 steps) on 16 vCPUs (Intel Xeon).", "r²SCAN single point with band energies (10 atoms, 240 k-points, bands at 372 k-points): 12 s on 16 vCPUs (AMD EPYC).", "r²SCAN single point with density of states (10 atoms, 135 k-points, 1,080-point k-mesh for the density of states): 10 s on 16 vCPUs (Intel Xeon).", "r²SCAN+SOC single point with density of states (10 atoms, 135 k-points, 1,080-point k-mesh for the density of states): 85 s on 16 vCPUs (Intel Xeon).", "Together these used 58 vCPU-minutes."]}}